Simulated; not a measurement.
{"formula": "Cu3NbS4", "space_group": "P-43m", "property": "each d shell's own U and V, and the gap and moments with them", "method": {"name": "linear response for U and V in r²SCAN, starting from the crystal as relaxed in r²SCAN", "program": "dft", "settings": {"element": "Nb"}, "run_in": "r²SCAN+U+V", "as_run": ["The DFT code calculated U and V by linear response in r²SCAN, without spin and with no atom moved, and repeated that until they were self-consistent."], "by_quantity": ["band gap: r²SCAN with its own U and V"], "in_general": "U, the repulsion within a d shell, and V, that with the ligands' p shells, come from their occupations' response to shifted levels, self-consistently in r²SCAN, on the ground state's structure and magnetic order. A U belongs to its functional and orbitals, here the 2+ ions'. Gaps missed measured ones by 0.4 eV on average in chlorides, bromides and chalcogenides, and 1 in oxides. MnF₂'s is over 3 eV too narrow. The DFT code calculates the states, their responses and each U and V. Our own scripts take means, gaps and orbitals' shares from its outputs, and the middle of any V that it gives only as a range.", "caveats": ["U and V are calculated, but the orbitals on which they act were chosen here partly for giving gaps nearer to some measured ones, perhaps including this crystal's."]}, "notes": ["The DFT code calculated U and V by linear response in r²SCAN, without spin and with no atom moved, and repeated that until they were self-consistent.", "The d shell is full on Cu, which gets no U, since a full shell barely responds."], "structure": {"cell": {"a": 5.485}, "sites": [["Cu", "3c", 0, 0.5, 0.5], ["Nb", "1b", 0.5, 0.5, 0.5], ["S", "4e", 0.2568, 0.2568, 0.2568]], "relaxed_in": "r²SCAN", "starting_structure": "a measured one from the Crystallography Open Database"}, "values": {"mean_U_by_linear_response_in_r²SCAN_in_eV": 2.97, "mean_V_to_the_ligands_by_linear_response_in_r²SCAN_in_eV": 0.17, "band_gap_by_r²SCAN+U+V_in_eV": 1.97, "band_gap_by_r²SCAN+U_with_its_own_U_and_no_V_in_eV": 1.93, "largest_moment_of_an_atom_by_r²SCAN+U+V_in_μB": 0}, "notes_on_the_results": {"notes": ["U: Nb 2.97 eV. V: Nb–S 0.17 eV at 2.31 Å.", "Raising the d levels of one Nb atom drives electrons out of its shell at 0.723 per eV with the potential held, and at 0.225 once the other electrons have responded. U is roughly the difference of those two rates' reciprocals.", "Occupations of the natural d orbitals, out of 1: Nb, 3.72 electrons, 0.39 × 3, 0.34 × 2 of each spin.", "Band gap: U and V give 1.97 eV, the same U alone gives 1.93 eV, and plain r²SCAN gives 1.83 eV.", "Within 0.3 eV of the k-mesh's band edges, the valence band is 52% Cu d, 40% S p and 4% Nb d, and the conduction band 50% Nb d, 22% S p, 12% Cu d and 16% other orbitals. Here d is counted on the 2+ ions' orbitals, and the other orbitals are all the rest, such as s bands and the other cations' empty shells."]}, "run_times": {"this_calculation": ["r²SCAN+U+V self-consistent Hubbard parameters by DFPT with ground states and bands (8 atoms, 3×3×3 k-mesh, 4-point q-mesh): 2.2 min on 4 vCPUs (AMD EPYC)."]}}